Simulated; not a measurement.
{"formula": "TlCuSe2", "space_group": "I-42d", "property": "a calculation that gave no result", "of": "the paramagnet's gap, local moments and mass enhancement, from its d electrons' repulsion", "method": {"name": "DFT+DMFT, starting from the crystal as relaxed in r²SCAN", "program": "Quantum ESPRESSO 7.5", "settings": {"double_counting": "fixed", "kelvin": 600, "anion_u": true}, "in_general": "Dynamical mean-field theory solves open d shells' density–density repulsion by quantum Monte Carlo, without magnetic order, spin–orbit coupling or correlations between atoms. It starts from DFT, with a fixed U lowering anions' p levels. U is from linear response (±0.5 eV), and J 70% of the atom's. Gaps are mostly within 1 eV of measurement (Fe₂O₃'s is nearly doubled), γ within about threefold. Some Mott insulators stay metallic. Its bands are r²SCAN's, or PBEsol's if that loop fails, lets a d count run away or loses a high spin. In our tests its gaps on r²SCAN's and PBEsol's bands differed by up to about 0.8 eV, either way. On r²SCAN's its γ was lower in 9 of 10 metals, typically by 15%, and so further below measurement in 8. On r²SCAN's bands over a third of the high-spin oxides of Mn, Fe and Co didn't settle, and so got no values. On PBEsol's, the fluoride MnF₂'s gap is 2 to 4 eV too narrow. Quantum ESPRESSO gives the bands and U. TRIQS gives the orbitals and lattice sums, and w2dynamics the Monte Carlo, which TRIQS repeats. Our own scripts run the loop, fit the self-energy, and derive gaps, masses and γ."}, "notes": ["Its times may leave out other runs that it had begun."], "structure": {"cell": {"a": 5.891, "c": 11.845}, "sites": [["Tl", "4a", 0, 0, 0], ["Cu", "4b", 0, 0, 0.5], ["Se", "8d", 0.2961, 0.25, 0.125]], "relaxed_in": "r²SCAN", "starting_structure": "a measured one from the Crystallography Open Database"}, "notes_on_the_results": {"notes": ["In PBEsol without spin, the d shell of Cu has under 0.15 states in the nearest 1.5 eV of the filled bands or of the empty ones. That is this method's cut-off, so it finds no open shell to correlate."]}, "run_times": {"this_calculation": ["Quantum ESPRESSO, PBEsol ground state with its orbital projections (8 atoms): 13 s on 16 vCPUs (AMD EPYC)."]}}